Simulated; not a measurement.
{"material": "amorphous SiO₂/largely crystalline HfO₂ with an oxide layer of 75% Rb and 25% Ge", "family": "dipole layers between amorphous silica and largely crystalline hafnia", "design": {"dopant": "Rb", "codopant": "Ge", "share": 25}, "added_cations_1e14_per_cm2": {"Ge": 1.81, "Rb": 5.44}, "method": "Learned potentials made this structure. NEP89 quenched the two films, and PET-MAD relaxed them, and then, with every mass set to 25 u, melted the middle of the stack at 5000 K, held it at 3200 K for 4.5 ps, cooled it to 1400 K in 9 ps and then to 100 K, and relaxed it. r²SCAN at 500 eV (PAW, Γ point, dipole correction) then relaxed it for up to 12 steps, towards 0.12 eV/Å. Atoms tagged 0 stayed where the potentials put them, and those tagged 2 moved as one body. The undoped stacks' and crystalline oxides' values were calculated beforehand in the DFT code, with the same PAW files. A threshold shift is the vacuum step of a blank, which is the same stack with a layer of HfO₂, less this stack's.", "check_against_measurements": "This method missed its check: for six elements, differences between mean shifts were 0.32 V off, where 0.25 was allowed and predicting no change gives 0.44. That supports a large change's direction, and not its size. The other quantities are unchecked. No measured shift was compared for Ge. No measured shift was compared for Rb.", "limits": "There is no silicon channel, gate metal or fixed charge, and the layer was put at the interface by hand. The potentials have no explicit long-range electrostatics. PET-MAD's energies favour large dipoles more than r²SCAN's do, so it probably exaggerates differences between layers. The slab's free faces can set its gap. The melt's height is fixed by an assumed volume for each oxide, which the added thickness mostly repeats.", "note": "This is one small glass. Its step scatters from glass to glass by 0.6 to 1.2 V, depending on the layer, so only the mean of many is a prediction. A state's shares are as the DFT code divides it among the atoms, and another division would give other shares.", "zero_of_the_shifts": "The blank only adds HfO₂ to HfO₂, which should shift nothing, yet its vacuum step lies 0.26 ± 0.05 V from that of the stack with no layer, for an unknown cause. So the zero of these shifts is unsure by about that much, and those from the blank were mostly more negative than the measured ones.", "threshold_shift_of_all_cells_V": {"mean": -1.638, "standard_error": 0.102, "cells": 123, "mean_from_the_stack_with_no_layer": -1.373}, "r2SCAN": {"vacuum_step_hafnia_less_silica_eV": -0.06, "slab_gap_eV": 3.778, "highest_filled_state_shares": {"Si": 0.0, "O": 0.93, "Hf": 0.01, "Rb": 0.03, "Ge": 0.03}, "lowest_empty_state_shares": {"Si": 0.09, "O": 0.52, "Hf": 0.07, "Rb": 0.3, "Ge": 0.01}, "threshold_shift_V": -1.723, "largest_force_left_eV_per_angstrom": 0.1, "dopants": {"Ge": {"effective_coordination_number": 3.93, "oxygen_bond_angstrom": 1.758, "share_of_its_oxygens_on_Si": 0.12, "share_of_its_oxygens_on_Hf": 0.75}, "Rb": {"effective_coordination_number": 5.4, "oxygen_bond_angstrom": 2.959, "share_of_its_oxygens_on_Si": 0.6, "share_of_its_oxygens_on_Hf": 0.36}}, "Si_O_Si_bridges": 46, "oxygens_on_one_Si": 4, "O_O_bonds": 0}, "structure_from_the_learned_potentials": {"cell_angstrom": [10.5, 10.5, 30.0], "elements": "Si Si Si O O Si O Si O O O O O Si O Si O Si O O O Si O O Si O O O O O Si Si Si O Si Si O Si O O O O Si O Si O O O O O Si Si O O O Si Si O O O Si O O Si O O O O O O O O O O Hf O Hf Hf Hf O O Hf O O O O O O Hf Hf O Hf Hf O O Hf Hf O O Hf Hf Hf O O O Hf O Hf O Hf Hf O O O O O Hf O O Hf O O O O O O O O O O Hf O O O O O Hf O O Hf O O O Hf Rb O O Rb Rb O O O Rb Rb O O Rb Ge Ge", "tags": "011111111000010101011101111100100011001111100111110000000001000010010111211122221121122112212122121221212111221211121122111121211211222121222221111111111111111", "positions_angstrom": [[6.223, 4.49, 6.834], [6.29, 4.453, 9.882], [8.359, 2.518, 10.661], [4.136, 2.972, 12.492], [6.511, 7.264, 13.72], [1.054, 5.504, 11.273], [0.893, 4.977, 9.718], [0.238, 9.142, 14.528], [0.171, 8.301, 15.949], [4.187, 0.811, 6.184], [7.568, 8.087, 6.285], [6.368, 3.982, 8.362], [7.666, 4.291, 6.086], [5.295, 7.193, 12.76], [9.73, 7.758, 7.766], [4.527, 1.404, 12.316], [4.166, 2.169, 8.378], [7.345, 0.494, 12.318], [9.373, 4.705, 8.021], [8.457, 1.683, 12.064], [4.082, 8.259, 13.158], [2.951, 9.382, 12.938], [4.89, 8.663, 6.639], [0.954, 3.236, 20.737], [8.997, 8.669, 12.283], [7.001, 3.347, 10.833], [8.132, 7.811, 11.197], [4.43, 1.011, 10.733], [3.679, 10.112, 8.477], [10.27, 10.38, 7.494], [7.492, 0.151, 9.437], [9.988, 9.17, 8.508], [6.169, 7.696, 7.094], [6.127, 0.39, 8.659], [6.847, 7.353, 10.25], [4.038, 4.5, 11.861], [9.416, 6.224, 5.737], [9.2, 7.764, 6.232], [8.298, 1.539, 9.387], [0.068, 5.135, 12.433], [2.344, 9.454, 11.428], [9.697, 3.324, 10.377], [1.102, 8.683, 10.73], [8.571, 9.499, 9.185], [10.389, 3.931, 9.033], [5.533, 7.543, 11.167], [6.927, 10.353, 10.911], [4.78, 4.564, 10.425], [1.279, 7.125, 11.06], [9.82, 8.082, 13.563], [9.216, 4.729, 6.39], [3.746, 9.859, 6.857], [6.428, 7.874, 8.718], [5.076, 3.48, 6.229], [2.205, 9.547, 6.317], [0.645, 10.102, 6.161], [0.906, 2.618, 6.491], [0.977, 9.071, 9.128], [0.717, 1.18, 5.689], [7.159, 5.784, 10.06], [3.995, 2.358, 6.758], [5.842, 6.102, 6.796], [2.51, 2.918, 6.366], [4.596, 0.791, 9.14], [2.484, 4.802, 11.715], [0.59, 2.769, 8.111], [10.373, 3.712, 5.815], [10.224, 9.31, 11.382], [10.183, 8.895, 5.466], [8.085, 9.798, 13.062], [5.998, 1.099, 12.944], [4.628, 5.649, 12.843], [9.743, 4.643, 22.712], [6.067, 8.632, 18.851], [8.213, 4.874, 18.622], [6.298, 5.746, 18.963], [0.994, 0.508, 23.005], [6.243, 8.417, 24.102], [2.739, 3.17, 24.104], [6.243, 9.891, 22.713], [6.19, 0.618, 18.925], [9.658, 2.146, 20.281], [6.243, 1.918, 22.519], [1.017, 0.743, 20.853], [8.077, 8.524, 20.419], [4.491, 1.874, 24.477], [0.993, 1.879, 24.477], [4.463, 0.76, 20.866], [6.187, 2.157, 20.311], [9.743, 3.172, 24.104], [2.744, 9.893, 22.719], [9.779, 7.316, 20.431], [6.24, 3.169, 24.104], [8.484, 6.577, 17.006], [0.993, 7.127, 24.478], [9.746, 8.421, 24.106], [4.476, 9.867, 19.378], [2.743, 1.921, 22.519], [2.786, 8.75, 18.855], [4.493, 0.507, 23.004], [4.491, 5.755, 22.998], [7.863, 9.984, 19.079], [6.246, 7.167, 22.515], [4.478, 6.017, 20.786], [7.989, 1.874, 24.476], [1.064, 9.946, 19.308], [5.589, 2.309, 15.648], [2.743, 2.137, 20.391], [7.994, 7.124, 24.471], [0.992, 5.76, 23.002], [6.284, 7.234, 20.37], [0.989, 4.321, 24.531], [9.951, 3.468, 18.658], [4.453, 3.308, 20.652], [1.82, 8.941, 14.012], [4.492, 4.315, 24.525], [1.032, 4.646, 19.324], [1.04, 5.996, 20.91], [9.749, 1.923, 22.521], [2.744, 8.419, 24.104], [1.006, 8.538, 20.726], [7.875, 3.307, 20.06], [5.601, 3.076, 18.523], [7.962, 0.841, 20.821], [7.991, 4.316, 24.527], [8.067, 6.047, 20.826], [9.745, 9.893, 22.718], [8.18, 9.426, 17.128], [7.551, 4.053, 16.899], [6.242, 4.64, 22.712], [2.759, 7.345, 20.402], [9.749, 0.589, 18.94], [4.494, 7.122, 24.471], [2.742, 7.17, 22.517], [9.754, 7.173, 22.518], [4.481, 8.506, 20.803], [7.992, 5.755, 23.0], [2.638, 3.447, 18.783], [2.74, 4.643, 22.716], [7.993, 0.505, 23.004], [4.495, 9.564, 24.529], [7.992, 9.565, 24.53], [0.995, 9.569, 24.534], [4.371, 4.712, 19.059], [8.433, 5.445, 14.176], [2.74, 0.705, 18.891], [2.665, 5.967, 18.89], [8.281, 1.359, 15.787], [0.808, 2.051, 12.55], [3.481, 0.441, 13.149], [10.13, 8.497, 18.636], [9.941, 5.932, 18.975], [5.848, 7.34, 16.387], [2.078, 6.147, 14.556], [10.437, 0.175, 14.544], [4.62, 4.808, 16.946], [2.978, 1.803, 16.286], [9.317, 8.078, 17.086], [5.848, 3.53, 16.781]]}, "structure_after_r2SCAN": {"cell_angstrom": [10.5, 10.5, 30.0], "elements": "Si Si Si O O Si O Si O O O O O Si O Si O Si O O O Si O O Si O O O O O Si Si Si O Si Si O Si O O O O Si O Si O O O O O Si Si O O O Si Si O O O Si O O Si O O O O O O O O O O Hf O Hf Hf Hf O O Hf O O O O O O Hf Hf O Hf Hf O O Hf Hf O O Hf Hf Hf O O O Hf O Hf O Hf Hf O O O O O Hf O O Hf O O O O O O O O O O Hf O O O O O Hf O O Hf O O O Hf Rb O O Rb Rb O O O Rb Rb O O Rb Ge Ge", "tags": "011111111000010101011101111100100011001111100111110000000001000010010111211122221121122112212122121221212111221211121122111121211211222121222221111111111111111", "positions_angstrom": [[6.223, 4.49, 6.834], [6.288, 4.443, 9.887], [8.361, 2.506, 10.652], [4.135, 2.972, 12.488], [6.561, 7.259, 13.658], [1.06, 5.5, 11.28], [0.907, 4.962, 9.719], [0.281, 9.135, 14.468], [0.274, 8.334, 15.901], [4.187, 0.811, 6.184], [7.568, 8.087, 6.285], [6.368, 3.982, 8.362], [7.666, 4.291, 6.086], [5.318, 7.184, 12.733], [9.73, 7.758, 7.766], [4.542, 1.407, 12.311], [4.166, 2.169, 8.378], [7.357, 0.488, 12.316], [9.373, 4.705, 8.021], [8.477, 1.667, 12.047], [4.123, 8.261, 13.138], [2.982, 9.368, 12.894], [4.89, 8.663, 6.639], [1.069, 3.249, 20.667], [8.999, 8.66, 12.279], [6.995, 3.324, 10.82], [8.142, 7.809, 11.176], [4.44, 1.023, 10.727], [3.679, 10.112, 8.477], [10.27, 10.38, 7.494], [7.493, 0.151, 9.435], [9.988, 9.17, 8.508], [6.169, 7.696, 7.094], [6.127, 0.39, 8.659], [6.855, 7.342, 10.244], [4.038, 4.502, 11.862], [9.416, 6.224, 5.737], [9.2, 7.764, 6.232], [8.302, 1.536, 9.371], [0.05, 5.114, 12.409], [2.373, 9.436, 11.388], [9.686, 3.325, 10.364], [1.106, 8.673, 10.726], [8.571, 9.499, 9.185], [10.389, 3.931, 9.033], [5.529, 7.528, 11.138], [6.935, 10.352, 10.908], [4.777, 4.554, 10.422], [1.277, 7.116, 11.046], [9.83, 8.072, 13.548], [9.216, 4.729, 6.39], [3.746, 9.859, 6.857], [6.428, 7.874, 8.718], [5.076, 3.48, 6.229], [2.205, 9.547, 6.317], [0.645, 10.102, 6.161], [0.906, 2.618, 6.491], [0.977, 9.071, 9.128], [0.717, 1.18, 5.689], [7.163, 5.77, 10.058], [3.995, 2.358, 6.758], [5.842, 6.102, 6.796], [2.51, 2.918, 6.366], [4.596, 0.791, 9.14], [2.487, 4.805, 11.726], [0.59, 2.769, 8.111], [10.373, 3.712, 5.815], [10.23, 9.305, 11.376], [10.183, 8.895, 5.466], [8.082, 9.785, 13.057], [6.013, 1.111, 12.929], [4.646, 5.647, 12.833], [9.857, 4.652, 22.626], [6.184, 8.639, 18.784], [8.322, 4.881, 18.599], [6.397, 5.759, 18.881], [1.108, 0.517, 22.919], [6.357, 8.425, 24.016], [2.853, 3.179, 24.018], [6.357, 9.899, 22.626], [6.306, 0.627, 18.844], [9.779, 2.138, 20.202], [6.356, 1.927, 22.433], [1.122, 0.76, 20.759], [8.193, 8.521, 20.343], [4.605, 1.882, 24.391], [1.106, 1.887, 24.391], [4.576, 0.777, 20.777], [6.29, 2.163, 20.229], [9.856, 3.181, 24.018], [2.858, 9.902, 22.632], [9.899, 7.323, 20.352], [6.353, 3.178, 24.017], [8.602, 6.596, 16.924], [1.106, 7.135, 24.391], [9.86, 8.43, 24.02], [4.584, 9.872, 19.305], [2.857, 1.929, 22.432], [2.903, 8.747, 18.768], [4.606, 0.515, 22.917], [4.604, 5.764, 22.911], [7.965, 9.987, 19.022], [6.36, 7.176, 22.429], [4.585, 6.03, 20.694], [8.102, 1.882, 24.389], [1.176, 9.953, 19.23], [5.732, 2.341, 15.562], [2.857, 2.145, 20.311], [8.107, 7.132, 24.384], [1.106, 5.769, 22.915], [6.389, 7.24, 20.29], [1.102, 4.329, 24.444], [10.063, 3.461, 18.585], [4.562, 3.327, 20.567], [1.848, 8.907, 13.946], [4.605, 4.324, 24.439], [1.139, 4.645, 19.258], [1.154, 6.011, 20.821], [9.862, 1.932, 22.434], [2.857, 8.428, 24.018], [1.123, 8.556, 20.646], [7.984, 3.306, 19.989], [5.7, 3.078, 18.436], [8.079, 0.843, 20.733], [8.105, 4.325, 24.44], [8.18, 6.043, 20.718], [9.859, 9.902, 22.631], [8.284, 9.444, 17.055], [7.664, 4.082, 16.852], [6.356, 4.649, 22.626], [2.868, 7.355, 20.317], [9.86, 0.593, 18.853], [4.608, 7.13, 24.384], [2.855, 7.179, 22.431], [9.867, 7.181, 22.432], [4.588, 8.521, 20.724], [8.105, 5.764, 22.913], [2.745, 3.449, 18.7], [2.853, 4.652, 22.629], [8.106, 0.514, 22.918], [4.608, 9.572, 24.443], [8.105, 9.574, 24.443], [1.109, 9.578, 24.448], [4.475, 4.725, 18.981], [8.479, 5.445, 14.226], [2.853, 0.71, 18.809], [2.77, 5.975, 18.803], [8.441, 1.405, 15.838], [0.838, 2.032, 12.529], [3.5, 0.427, 13.125], [10.24, 8.502, 18.567], [10.054, 5.935, 18.895], [5.985, 7.381, 16.335], [2.26, 6.166, 14.827], [10.476, 0.17, 14.434], [4.71, 4.812, 16.854], [3.134, 1.891, 16.272], [9.416, 8.097, 17.028], [5.97, 3.554, 16.709]]}, "run_times": ["melt and quench of 2 cells with the learned potential PET-MAD, 64 runs (159 atoms): 2,054 to 6,371 s each on 4 vCPUs (AMD EPYC, Intel Xeon).", "r²SCAN relaxation, 125 runs (159 atoms): 105 to 773 s each on 16 vCPUs (AMD EPYC, Intel Xeon).", "HSE06 single point, 4 runs (159 atoms): 440 to 1,208 s each on 16 vCPUs (AMD EPYC, Intel Xeon)."]}